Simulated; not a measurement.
{"formula": "KCuZrCl6", "space_group": "P-31c", "property": "orbital make-up of the electronic states", "method": {"name": "r²SCAN+rVV10, with Löwdin's projections of the states", "program": "our DFT code", "known_error": "In our tests on 61 crystals, our DFT code and VASP agreed within 0.05 eV on a centre and 1 point on a share nine times in ten, but another choice of orbitals often changes a share by 10 to 60% of itself, and typically moves a centre by 0.1 eV, or by 0.3 for an early metal's d and 0.7 for a metal's p."}, "notes": ["Our DFT code projects the states on free atoms' orbitals, made orthogonal by Löwdin's method, and our own script averages over energy, so counts and shares are approximate.", "A shell's centre is the mean energy of the middle 80% of its filled states, over all its element's atoms, and its marks are the means around their 10% and 90% points. Its count includes its share of the bonds, so a formally empty shell has one too.", "Energies are from the valence-band top, and states are counted down to −12 eV, or −17 for K 3p, Zr 4d and Cl 3p. A shell may have gaps between its marks, so its centre is a mean and needn't be a level. Weight in a distant band can pull a mark far out, and the centre too.", "The shares of the highest filled and the lowest empty state are means over any states that are degenerate with them. Those within 0.3 eV can differ, since a flatter band nearby can outweigh that state.", "The rest of the states lies in shells that aren't named, such as most elements' outer s, or in no orbital, as between the atoms. Most metals' empty p shells aren't projected on, so their neighbours' counts and shares take in part of that weight.", "The remaining notes are on the crystal's structure and ground state.", "r²SCAN binds monovalent Cu in halides too weakly against divalent Cu and the metal, by 0.3 to 0.5 eV for each Cu atom in our tests against measurement. So it makes the real CuCl, CuBr and CuI unstable, and halides with less Cu too stable.", "r²SCAN+rVV10 puts Cu's and Ag's filled d levels too high, so such a compound's gap is typically 1 to 2 eV too narrow, and can close."], "structure": {"cell": {"a": 6.447, "c": 13.546}, "sites": [["K", "2b", 0, 0, 0], ["Cu", "2c", "1/3", "2/3", 0.25], ["Zr", "2d", "2/3", "1/3", 0.25], ["Cl", "12i", 0.0045, 0.3692, 0.6444]], "relaxed_in": "r²SCAN+rVV10", "starting_structure": "a calculated one from the Alexandria database"}, "values": {"filled_shells": {"K 3p": {"electrons_per_atom": 6.0, "centre_eV": -13.75, "lower_mark_eV": -13.8, "upper_mark_eV": -13.7}, "Cu 3d": {"electrons_per_atom": 9.9, "centre_eV": -0.48, "lower_mark_eV": -2.1, "upper_mark_eV": 0.0}, "Zr 4d": {"electrons_per_atom": 2.4, "centre_eV": null, "lower_mark_eV": null, "upper_mark_eV": -3.4}, "Cl 3p": {"electrons_per_atom": 5.5, "centre_eV": -4.18, "lower_mark_eV": -5.5, "upper_mark_eV": -3.1}}, "shares_within_0.3_eV_of_the_valence_band_top_percent": {"Cu 3d": 81, "Cl 3p": 16, "Zr 4d": 2, "the rest": 2}, "shares_within_0.3_eV_of_the_conduction_band_bottom_percent": {"Zr 4d": 78, "Cl 3p": 15, "Cu 3d": 1, "the rest": 7}, "shares_of_the_highest_filled_state_percent": {"Cu 3d": 80, "Cl 3p": 17, "Zr 4d": 1, "the rest": 2}, "shares_of_the_lowest_empty_state_percent": {"Zr 4d": 79, "Cl 3p": 10, "the rest": 12}}, "ground_state": {"method": "r²SCAN+rVV10", "program": "our DFT code", "energy_above_hull_meV_per_atom": 55, "magnetic_order": "none"}, "notes_on_the_results": {"notes": ["Part of Zr 4d lies far down, among the s bands, which pull its lower mark down to −14.3 eV, and can pull its centre too, which comes out at −5.76 eV, so neither is given as a value.", "The highest energy at which K 3p holds most of the states is −13.67 eV, and the next band begins 7.75 eV above that."]}, "run_times": {"this_property": ["Our DFT code, r²SCAN+rVV10 single point with density of states (18 atoms, 75 k-points, 400-point k-mesh for the density of states): 14 s on 16 vCPUs (AMD EPYC)."]}}